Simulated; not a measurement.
{"reaction": "SiCl2(SMe2) → SiCl2 + Me2S", "what": "Loss of SMe2 from dichloro(dimethyl sulfide)silicon as a neutral molecule, in the gas", "ligands": {"SMe2": "dimethyl sulfide"}, "about": "Each species is calculated as one uncharged molecule in vacuum, in its lowest form found, whatever its form in a real solid, liquid or vapour. Molecules are chosen to fill series, and some have never been made.", "series": ["Loss of SMe2 from MCl2(SMe2) as a neutral molecule, in the gas", "Loss of L from SiCl2L as a neutral molecule, in the gas"], "method": {"program": "The DFT code, in Gaussian basis sets, with all electrons and scalar relativity (X2C).", "structures": "Shapes, conformers and spins were searched with the learned potential OrbMol-v2. The lowest few of each spin were then relaxed in PBE0-D3(BJ), which also gave the harmonic vibrations. That used x2c-TZVPPall on C and H, and the energies' basis on other atoms.", "energies": "Single points on those structures, each with a search for lower electronic states, in x2c-TZVPPall (quadruple zeta from K on) with added diffuse functions, and with no counterpoise correction. Open shells are unrestricted, and so is a singlet where that lowers it. Each species has the spin that is lowest in ωB97M-V, which is the main method. ωB97M(2) is a double hybrid.", "CCSD(T)": "On restricted Hartree–Fock orbitals, in x2c-TZVPPall, plus MP2's change on going to x2c-QZVPPall with added diffuse functions. Hf to Hg instead have cc-pwCVTZ-PP and cc-pwCVQZ-PP, with core potentials. The valence is correlated, with any shells just under it, and the rest is frozen. It isn't extrapolated to a complete basis.", "thermal_terms": "An ideal gas at 1 bar, of rigid rotors with PBE0-D3(BJ)'s unscaled harmonic vibrations. The entropy of modes under about 100 cm⁻¹ is damped by Grimme's formula. Only one conformer counts, so entropies and free energies of floppy molecules are rough. All the methods share these terms, and the spin–orbit shift.", "charges_and_bond_orders": "Intrinsic charges and spin populations come from the DFT code's own form of intrinsic atomic orbitals, and bond orders are Wiberg–Mayer indices in similar orbitals.", "spin_orbit_coupling": "Only degenerate radicals' first-order lowering is counted, from their PBE0 orbitals, or for a free atom from the DFT code's built-in PBE atom."}, "check_against_measurements": "This reaction counts as unchecked, as the check had too few cases like it. On 25 measured binding enthalpies of neutral ligands (mostly CO on transition metals, and amines and ethers on group 13), ωB97M-V is off by a mean of 13 kJ/mol (12%), and misses the marks that were set beforehand.", "check_of_the_search": "Of 139 random reactions that were searched again, with 2.5 times the effort and other random starts, 0 of 263 species and 2 of 32 saddles came out over 4 kJ/mol lower. The largest fall in a barrier was 41 kJ/mol (13%). The reaction enthalpies moved by a mean of 0.1 kJ/mol (0.04%). That leaves out 1 whose repeat hadn't ended.", "products_less_reactants": {"enthalpy_at_298_K_kJ_per_mol": {"ωB97M-V": 69.6, "PBE0-D3(BJ)": 85.5, "r²SCAN-D4": 82.5, "ωB97M(2)": 69.8, "CCSD(T)": 67.5}, "agreement": "The 5 values agree on its sign. They span 18 kJ/mol, or 26% of ωB97M-V's.", "its_parts_kJ_per_mol": {"ωB97M-V electronic energy": 75.9, "spin–orbit shift": 0.0, "PBE0-D3(BJ) zero-point energy": -5.9, "heating to 298 K": -0.3}, "PBE0-D3(BJ)_entropy_at_298_K_J_per_mol_K": 154, "ωB97M-V_Gibbs_energy_at_1_bar_kJ_per_mol": {"298 K": 24, "500 K": -8, "700 K": -39}, "D3(BJ)_dispersion's_part_of_PBE0's_value_kJ_per_mol": 18.5}, "the_broken_bond_in_PBE0-D3(BJ)": {"ligand": "SMe2", "distances_Å": {"Si–S": 2.447}, "bond_order": 0.59, "relaxed_force_constant_N_per_m": 55, "ligand's_intrinsic_charge_e": 0.36, "ligand's_Bader_charge_e": 0.12, "electronic_energy_to_part_the_unrelaxed_fragments_kJ_per_mol": 100, "their_relaxation_afterwards_kJ_per_mol": {"the rest": -6, "the ligand": -2}}, "ceilings_on_the_rate": {"method": "A rough ceiling, as no path was searched: the equilibrium constant, times the rate at which the two products would rejoin if every collision of hard spheres 5 Å across did so, and at most kT/h. A barrier to rejoining, a change of spin or the need to line up makes the real rate lower, perhaps by powers of ten. It's the forward rate alone, in the high-pressure limit, so a small molecule at a reactor's pressure can be far slower, and a surface far faster. The rates aren't checked against measurements, and an error of 10 kJ/mol changes one 8-fold at 300 °C. The methods share their entropies, whose error can be tenfold too, and isn't in the spread.", "200 °C": {"log10_of_the_rate_per_s": {"ωB97M-V": 10.2, "PBE0-D3(BJ)": 8.5, "r²SCAN-D4": 8.8, "ωB97M(2)": 10.2, "CCSD(T)": 10.5}, "spread_across_methods_in_powers_of_ten": 2.0, "in_ωB97M-V": {"set_by": "the products' parting", "ΔH_kJ_per_mol": 67, "log10_of_the_prefactor_of_exp(−ΔH/RT)_per_s": 17.6}}, "300 °C": {"log10_of_the_rate_per_s": {"ωB97M-V": 11.5, "PBE0-D3(BJ)": 10.1, "r²SCAN-D4": 10.3, "ωB97M(2)": 11.5, "CCSD(T)": 11.7}, "spread_across_methods_in_powers_of_ten": 1.6, "in_ωB97M-V": {"set_by": "the products' parting", "ΔH_kJ_per_mol": 65, "log10_of_the_prefactor_of_exp(−ΔH/RT)_per_s": 17.5}}, "400 °C": {"log10_of_the_rate_per_s": {"ωB97M-V": 12.4, "PBE0-D3(BJ)": 11.2, "r²SCAN-D4": 11.4, "ωB97M(2)": 12.4, "CCSD(T)": 12.6}, "spread_across_methods_in_powers_of_ten": 1.4, "in_ωB97M-V": {"set_by": "the products' parting", "ΔH_kJ_per_mol": 64, "log10_of_the_prefactor_of_exp(−ΔH/RT)_per_s": 17.4}}}, "species": [{"species": "SiCl2(SMe2)", "name": "dichloro(dimethyl sulfide)silicon", "formula": "C2H6Cl2SSi", "spin": "singlet", "starts_relaxed": {"by the learned potential": 40, "by DFT, until clearly higher": 2}, "in_PBE0-D3(BJ)": {"bonds_to_the_centre": [{"ligand": "Cl", "count": 1, "distances_Å": {"Si–Cl": 2.136}, "bond_order": 0.87, "relaxed_force_constant_N_per_m": 186, "ligand's_intrinsic_charge_e": -0.38}, {"ligand": "Cl", "count": 1, "distances_Å": {"Si–Cl": 2.147}, "bond_order": 0.86, "relaxed_force_constant_N_per_m": 175, "ligand's_intrinsic_charge_e": -0.38}, {"ligand": "SMe2", "count": 1, "distances_Å": {"Si–S": 2.447}, "bond_order": 0.59, "relaxed_force_constant_N_per_m": 55, "ligand's_intrinsic_charge_e": 0.36}], "angles_degrees": {"Cl–Si–Cl": [100], "Cl–Si–S": [90, 94]}, "centre's_charge_e": {"intrinsic": 0.4, "Bader": 1.43}, "dipole_moment_D": 5.2, "highest_filled_level_eV": -6.41, "orbital_gap_eV": 5.48, "zero_point_energy_kJ_per_mol": 212.1, "entropy_at_298_K_J_per_mol_K": 412, "strongest_harmonic_infrared_bands_[cm⁻¹,km/mol]": [[298, 37], [444, 117], [468, 67], [994, 24], [1461, 18]], "atoms_Å": "Si 0.000 0.000 0.000; Cl -0.251 -1.210 1.742; Cl 1.598 -1.059 -0.967; C 2.346 2.281 -0.119; S 1.517 1.463 1.244; C 2.833 0.423 1.873; H 3.118 2.942 0.270; H 2.771 1.537 -0.793; H 1.595 2.868 -0.646; H 3.619 1.052 2.287; H 3.210 -0.214 1.075; H 2.394 -0.192 2.657"}}, {"species": "SiCl2", "name": "silicon dichloride", "formula": "Cl2Si", "spin": "singlet", "spins_tried": ["singlet", "triplet"], "starts_relaxed": {"by the learned potential": 14, "by DFT, until clearly higher": 6}, "in_PBE0-D3(BJ)": {"bonds_to_the_centre": [{"ligand": "Cl", "count": 2, "distances_Å": {"Si–Cl": 2.078}, "bond_order": 1.06, "relaxed_force_constant_N_per_m": 239, "ligand's_intrinsic_charge_e": -0.29}], "angles_degrees": {"Cl–Si–Cl": [101]}, "centre's_charge_e": {"intrinsic": 0.58, "Bader": 1.5}, "dipole_moment_D": 0.9, "highest_filled_level_eV": -7.79, "orbital_gap_eV": 4.89, "zero_point_energy_kJ_per_mol": 7.3, "entropy_at_298_K_J_per_mol_K": 282, "strongest_harmonic_infrared_bands_[cm⁻¹,km/mol]": [[196, 2], [512, 273]], "atoms_Å": "Si 0.000 0.000 0.000; Cl -1.897 -0.780 0.335; Cl 0.814 -1.434 -1.265"}}, {"species": "Me2S", "name": "dimethyl sulfide", "formula": "C2H6S", "smiles": "CSC", "spin": "singlet"}], "run_times": ["search over shapes, conformers and spins, with the learned potential OrbMol-v2, 3 runs (3 to 12 atoms): 11 to 64 s each on 4 vCPUs (AMD EPYC).", "PBE0-D3(BJ) relaxations and vibrations, in the DFT code, 3 runs (3 to 12 atoms): 12 to 165 s each on 4 vCPUs (AMD EPYC).", "single points in four functionals, with PBE0's charges and bond orders, in the DFT code, 3 runs (3 to 12 atoms): 12 to 99 s each on 4 vCPUs (AMD EPYC).", "CCSD(T) in a triple-zeta basis, and MP2 in a quadruple-zeta one, in the DFT code (12 atoms): 63 s on 16 vCPUs (AMD EPYC).", "CCSD(T) in a triple-zeta basis, and MP2 in a quadruple-zeta one, in the DFT code (3 atoms): 5 s on 4 vCPUs (AMD EPYC).", "CCSD(T) in a triple-zeta basis, and MP2 in a quadruple-zeta one, in the DFT code (9 atoms): 10 s on 8 vCPUs (AMD EPYC).", "PBE0-D3(BJ) single points of the two unrelaxed fragments, in the DFT code (3 atoms): 7 s on 4 vCPUs (AMD EPYC)."]}